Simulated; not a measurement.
{"formula": "NaGeTaO5", "space_group": "C2/c", "property": "Seebeck coefficient against doping and temperature", "of": {"carriers": "electrons"}, "method": {"name": "Boltzmann equation at a constant relaxation time, on r²SCAN's bands with spin–orbit coupling", "program": "The DFT code and BoltzTraP2 26.3.1", "known_error": "In our only tests with gaps over 1 eV in r²SCAN, on three oxides and TiCoSb, whose gaps reach 2.2 eV, it fell short of all 14 measured coefficients, typically by a third."}, "notes": ["BoltzTraP2 interpolated the bands from 222 k-points that symmetry leaves distinct, and misses further points near the edges by about 1 meV.", "Each mass is that of one parabolic band with as many electrons and the same conductivity or Seebeck coefficient.", "The values without an axis are for grains of all orientations side by side. In so low a symmetry the axes are the conductivity's principal ones, which are found anew at each doping and temperature.", "While one sign of carrier conducts, the coefficient depends on how the relaxation time changes with energy, and not on its length. The second set of values has scattering in proportion to the density of states, which in doped crystals missed measurements by more, nearly always falling short, and sometimes had the wrong sign.", "Doping only moves the Fermi level in the static crystal's bands, which is crude at 10²¹ per cm³. Phonon drag and polarons are left out, and whether the crystal can be so doped or so heated isn't calculated.", "The remaining notes are on the crystal's structure and ground state.", "In a wide-gap oxide of Ti, V, Nb, Ta, Mo or W, the gap in r²SCAN is typically 0 to 15% below the measured edge of absorption, by our tests."], "structure": {"cell": {"a": 6.851, "b": 8.914, "c": 7.412, "beta": 114.89}, "sites": [["Na", "4e", 0, 0.3264, 0.25], ["Ge", "4e", 0, 0.6823, 0.25], ["Ta", "4a", 0, 0, 0], ["O", "4e", 0, 0.0665, 0.25], ["O", "8f", 0.0976, 0.2058, 0.6118], ["O", "8f", 0.1957, 0.4391, 0.911]], "relaxed_in": "r²SCAN", "starting_structure": "a measured one from the Crystallography Open Database"}, "values": {"net_doping_per_cm3": [1e+18, 1e+19, 1e+20, 1e+21], "seebeck_coefficient_microvolt_per_K": {"300 K": [-464, -270, -108, -46], "600 K": [-569, -372, -191, -84], "900 K": [-642, -444, -256, -116]}, "seebeck_coefficient_with_scattering_by_density_of_states_microvolt_per_K": {"300 K": [-405, -214, -62, 6], "600 K": [-497, -300, -119, -9], "900 K": [-555, -357, -168, -32]}, "seebeck_coefficient_by_axis_microvolt_per_K": {"best conducting": {"300 K": [-470, -276, -114, -56], "600 K": [-583, -386, -207, -101], "900 K": [-663, -466, -278, -135]}, "second": {"300 K": [-459, -265, -100, -31], "600 K": [-554, -357, -174, -52], "900 K": [-614, -416, -226, -74]}, "third": {"300 K": [-460, -265, -100, -20], "600 K": [-552, -355, -170, -40], "900 K": [-608, -410, -219, -63]}}, "conductivity_over_relaxation_time_1e18_per_ohm_m_s": {"300 K": [0.035, 0.35, 3.2, 22], "600 K": [0.031, 0.3, 2.9, 21], "900 K": [0.026, 0.26, 2.5, 19]}, "conductivity_over_relaxation_time_by_axis_1e18_per_ohm_m_s": {"best conducting": {"300 K": [0.052, 0.52, 5.0, 43], "600 K": [0.049, 0.49, 4.8, 42], "900 K": [0.046, 0.46, 4.5, 40]}, "second": {"300 K": [0.03, 0.29, 2.6, 13], "600 K": [0.024, 0.24, 2.2, 12], "900 K": [0.019, 0.19, 1.7, 10]}, "third": {"300 K": [0.023, 0.23, 2.0, 8.7], "600 K": [0.019, 0.18, 1.6, 7.9], "900 K": [0.014, 0.14, 1.3, 6.8]}}, "fermi_level_above_the_conduction_band_bottom_eV": {"300 K": [-0.07, -0.01, 0.09, 0.31], "600 K": [-0.21, -0.09, 0.05, 0.29], "900 K": [-0.38, -0.2, 0.0, 0.26]}, "conductivity_mass_in_electron_masses": {"300 K": [0.81, 0.81, 0.89, 1.3], "600 K": [0.92, 0.93, 0.99, 1.4], "900 K": [1.1, 1.1, 1.1, 1.5]}, "seebeck_mass_in_electron_masses": {"300 K": [0.8, 0.8, 0.85, 1.6], "600 K": [0.9, 0.9, 0.96, 1.5], "900 K": [1.1, 1.1, 1.1, 1.4]}, "highest_power_factor_over_relaxation_time_1e10_W_per_m_K2_s": {"300 K": 4.6, "600 K": 14, "900 K": 26}, "doping_at_that_power_factor_per_cm3": {"300 K": 1e+21, "600 K": 1e+21, "900 K": 9e+20}, "seebeck_coefficient_at_that_power_factor_microvolt_per_K": {"300 K": -46, "600 K": -84, "900 K": -121}, "with_a_coefficient_of_at_least_100_microvolt_per_K": {"highest_power_factor_over_relaxation_time_1e10_W_per_m_K2_s": {"300 K": 3.7, "600 K": 14}, "doping_at_that_power_factor_per_cm3": {"300 K": 7e+19, "600 K": 6e+20}, "seebeck_coefficient_at_that_power_factor_microvolt_per_K": {"300 K": -130, "600 K": -101}}, "gap_of_these_bands_eV": 4.03}, "ground_state": {"method": "r²SCAN", "program": "dft", "energy_above_hull_meV_per_atom": 0, "magnetic_order": "none"}, "notes_on_the_results": {"notes": ["The bands have a gap of 4.03 eV, against a gap of 4.06 eV without spin–orbit coupling.", "Within 0.3 eV of their bottom, the conduction bands have minima at Γ (one valley).", "The highest power factor is sought among the dopings of 10¹⁷ to 10²¹ per cm³ that give the coefficient the carriers' own sign, and leave the Fermi level within 0.5 eV of the gap. At 300 and 600 K it is still rising at one of those limits. At 300 and 600 K its coefficient is under 100 μV/K in size, so the carriers' own conduction of heat would leave a poor thermoelectric."]}, "run_times": {"this_property": ["r²SCAN+SOC single point with band energies, 3 runs (16 atoms, 48 k-points): from 16 s (bands at 40 k-points) to 36 s (bands at 151 k-points) on 16 vCPUs (AMD EPYC), summing to 73 s.", "BoltzTraP2, band interpolation and Boltzmann transport (16 atoms, 16 bands, 222 irreducible k-points): 9 s on 4 vCPUs (AMD EPYC).", "BoltzTraP2, band interpolation and search for valleys (16 atoms, 16 bands, 222 irreducible k-points): 4 s on 4 vCPUs (AMD EPYC).", "Together these used 20 vCPU-minutes."]}}